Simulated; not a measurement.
{"formula": "SrRuO3", "space_group": "R-3c", "property": "dilute substitutional solute", "of": {"solute": "Cu"}, "method": {"name": "r²SCAN supercell, relaxed in a fixed cell and corrected for its strain", "program": "dft", "known_error": "In pure non-magnetic metals, plain r²SCAN missed 22 measured heats of solution by 0.13 eV on average and up to 0.5, 32 changes of volume by 0.6 Å³ and up to 3.8, with transition metals' the worst, and 18 bindings with a vacancy by 0.07 eV and up to 0.2, and all three heats at saturation were 0.3 to 0.7 eV too high; no compound was checked; no magnet was checked in this functional."}, "notes": ["One atom of Cu took the place of one of Ru or Sr or O in a ferromagnetic supercell of 60 atoms that repeats every 9.5 Å, and the atoms were relaxed in the fixed cell. Each of three unlike sites was calculated.", "The remaining notes are on the crystal's structure and ground state.", "Without a U, r²SCAN can turn an insulating oxide or halide with moments into a metal.", "r²SCAN can give a metal moments that are too large, or that the real one lacks, and can choose the wrong order."], "caution": "Some of these results are doubtful; see the notes after them.", "values": {"replaces": "Ru", "heat_of_solution_from_its_element_eV": -0.57, "chemical_potential_of_the_replaced_atom_for_that_heat_from_its_element_eV": -1.2, "heat_of_solution_at_saturation_eV": -0.3, "change_of_volume_Å3_per_solute_atom": 2.0, "solute_moment_μB": 0.4}, "structure": {"cell": {"a": 5.598, "c": 13.414}, "sites": [["Sr", "6a", 0, 0, 0.25], ["Ru", "6b", 0, 0, 0], ["O", "18e", 0.447, 0, 0.25]], "relaxed_in": "r²SCAN", "starting_structure": "a calculated one from the Open Quantum Materials Database"}, "ground_state": {"method": "r²SCAN", "program": "dft", "energy_above_hull_meV_per_atom": 0, "magnetic_order": "ferromagnetic"}, "notes_on_the_results": {"notes": ["Its heat of solution on Ru is −0.57 eV, counted from fcc Cu (space group Fm-3m), so dissolving it gives off heat. That is for the growth of the host that favours the solute most, with a chemical potential, counted from the element at 0 K, of −1.20 eV for Ru, in equilibrium with solid Sr₅Ru₄O₁₅ (structure by analogy). The heat would be 1.21 eV on Sr and 4.37 eV on O, in the growth that favours each. So those differences needn't be site preferences. The Cu prefers the site of Ru to that of Sr by 1.78 eV where the host is grown poorest in Ru or Sr, and the site of Ru to that of Sr by 1.68 eV where it is poorest in O. At saturation the heat on Ru is −0.30 eV, with chemical potentials, counted from the elements at 0 K, of −0.28 eV for Cu and −1.20 eV for Ru, in equilibrium with solid Sr₅Ru₄O₁₅ (structure by analogy), solid CuO from the Materials Project and solid Sr₄Ru₂O₉ from the Materials Project. That heat depends on how stable solid Sr₅Ru₄O₁₅ really is, for which only a predicted structure was used. With little or no cost even then, it may dissolve far beyond the dilute limit, or form a compound that isn't listed.", "With the Cu on Ru, relaxing moves the nearest atoms: 6 O by 0.07 Å outwards. The Cu stays on the site, and as nearest neighbours has 6 O at 2.06 Å. By the cell's stress and the host's bulk modulus, each atom of Cu would swell the crystal by 2.0 Å³, or 16% of a mean atom's volume. The Cu has a moment of 0.38 μB, along the host's. It changes the crystal's net moment by +1.00 μB.", "On Sr the Cu would change the volume by −4.5 Å³, ends 0.81 Å off the site, has a moment of 0.42 μB along the host's, and has 5 O at 2.04 to 2.42 Å. On O it would change the volume by +10.3 Å³, ends 1.09 Å off the site, has next to no moment, and has 2 O at 2.09 to 2.12 Å and 2 Ru at 2.32 to 2.39 Å.", "No site between the atoms was calculated. Each cell was relaxed again after the Cu had been pushed 0.3 Å off its place, so that no symmetry could hold it. That lowered the cell's energy by 0.49 eV for the lone Cu on O, and the results above are for that form. A lower form may still have been missed. Zero-point motion and the entropy of vibrations are left out.", "The remaining notes are on the crystal's structure and ground state.", "The Ru ions lie on a symmetry axis and, by a rough count from the net moment, may have their d level partly filled, and no run started from a Jahn–Teller distortion that alternates from ion to ion. So r²SCAN could have missed a gap that needs such a distortion, or an order of the orbitals or charges.", "The ground state leaves out spin–orbit coupling, which is strong on Ru, and can change or remove the moments, and with them the order and any gap."]}, "run_times": {"this_property": ["Choice of a supercell: 2 s on 16 vCPUs (AMD EPYC).", "r²SCAN single point, 15 runs (spin-polarised): from 17 s (10 atoms, 1,296 k-points) to 5.8 min (60 atoms, 6×6×6 k-mesh) on 16 vCPUs, summing to 25 min.", "r²SCAN relaxation in a fixed cell, 10 runs (60 atoms, 3×3×3 k-mesh, spin-polarised): from 51 s (5 steps) to 4.5 min (12 steps) on 16 vCPUs, summing to 25 min.", "Together these used 13 vCPU-hours.", "Its runs, timed or not, include those on the perfect crystal, but not any shared ones behind its elements' energies and its competing phases."]}}